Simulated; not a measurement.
{"formula": "NiPdSi", "space_group": "P-62m", "property": "electric field gradients and quadrupole couplings", "method": {"name": "r²SCAN", "program": "our DFT code", "known_error": "In our tests on 74 crystals, 83 quadrupole couplings of various elements lay typically 10% from the measured ones, and within 25% four times in five, though small ones can be far off."}, "notes": ["The gradients are for atoms at rest. Vzz is the tensor's principal value of largest size. A coupling is the size of eQVzz/h, for the isotope's tabulated quadrupole moment Q (Stone, IAEA, INDC(NDS)-0833, 2021). A site's number counts its element's sites in the structure's order.", "The gradient at Ni is less sure than the known error says. In our repeats of gradients over 0.3 × 10²¹ V/m² that passed our other checks, our DFT code's and VASP's sizes differed by over a quarter at 17 of 48 sites of Ni and 12 of 44 of Ir, against 4% of all others.", "The remaining notes are on the crystal's structure and ground state.", "A real form can lie above another if it is made at high pressure or temperature. DFT can also misrank two forms, as r²SCAN puts rutile above anatase, and hcp Co above bcc."], "caution": "Some of these results are doubtful; see the notes after them.", "values": {"sites": {"Ni": {"Vzz_1e21_V_per_m2": 0.88, "asymmetry": 0.71, "Vzz_axis": "at right angles to c", "isotope": "61Ni", "quadrupole_coupling_size_MHz": 3.46, "highest_NQR_line_MHz": 1.87}, "Pd": {"Vzz_1e21_V_per_m2": null}, "Si1": {"Vzz_1e21_V_per_m2": -1.48, "asymmetry": 0.0}, "Si2": {"Vzz_1e21_V_per_m2": 2.53, "asymmetry": 0.0}}}, "structure": {"cell": {"a": 6.086, "c": 3.489}, "sites": [["Ni", "3f", 0.2529, 0, 0], ["Pd", "3g", 0.5996, 0, 0.5], ["Si", "1b", 0, 0, 0.5], ["Si", "2c", "1/3", "2/3", 0]], "relaxed_in": "r²SCAN", "starting_structure": "a calculated one from the Materials Project"}, "ground_state": {"method": "r²SCAN", "program": "our DFT code", "energy_above_hull_meV_per_atom": 41, "magnetic_order": "none"}, "notes_on_the_results": {"notes": ["In 10²¹ V/m², Vzz comes out as −2.52 (asymmetry 0.75) at Pd. That isn't given as a value, since it's what is left of large parts that cancel, on which our codes have disagreed.", "By Löwdin's projections, Ni's d orbitals hold 8.93 electrons, and dxy + dx²−y² − (dxz + dyz)/2 − dz² is +0.03, with z along the axis of Vzz. These counts move charge from anions to cations, so they compare only between sites with like neighbours, and to about 0.03 electron. A positive imbalance makes Vzz more positive, but uneven p orbitals, which aren't counted, often outweigh it.", "At Si1 and Si2, a coarser mesh of k-points may change the gradient by up to a quarter, or by 0.04 × 10²¹ V/m² where it is small.", "The remaining notes are on the crystal's structure and ground state.", "The crystal lies 41 meV per atom above another structure of this formula, one built by analogy with a form of NiPdGe, in space group P4/nmm."]}, "run_times": {"this_property": ["Our DFT code, r²SCAN single point with electric field gradients (9 atoms, 4,508 k-points): 34 s on 16 vCPUs (AMD EPYC).", "Our DFT code, r²SCAN single point with electric field gradients (9 atoms, 2,178 k-points): 25 s on 4 vCPUs (AMD EPYC).", "Our DFT code, r²SCAN single point (9 atoms, 896 k-points): 17 s on 4 vCPUs (AMD EPYC).", "Together these used 12 vCPU-minutes."]}}